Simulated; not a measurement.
{"case": "H as an interstitial at the interface of Ti₅Si₃(0001) on Si₀.₅Ge₀.₅(111)", "method": "The results below are calculated by density functional theory, and not measured. Each follows the name of its functional. The learned potential PET-MAD relaxed 337 starting structures. From its lowest, the roomiest holes and displacements of the best, r²SCAN in our DFT code (PAW, 500 eV, Gaussian smearing of 0.1 eV) relaxed 29 to 0.02 eV/Å on a shifted 3×3 k-mesh, and gave the listed sites' values on 6×6. The slab has a dipole correction. Its two ends are held, at the distance that PET-MAD's relaxation or else the clean cell gave, unless r²SCAN's stress across it was over 0.3 GPa and so reset that. HSE06, also in our DFT code, ran on the whole cell at r²SCAN's structures. Its value is its difference from r²SCAN on 4×4, added to r²SCAN's. Taking that on 3×3 instead moves the energies and shifts that are given by up to 0.02 eV. For 4 of HSE06's sites our DFT code warned that a state with a gap or unpaired electrons might lie lower, which wasn't pursued. Band edges are the bulk crystal's in the same functional, placed in the cell by the potential at its atoms. For the lower density, only each region's lowest site, and any undistorted rival of a distorted one, were relaxed again by r²SCAN in a wider cell, with spin where they had it and values on 3×3. The meshes leave a change of under about 0.03 eV between the densities unresolved. A site has spin only where a moment is given. Nothing has spin–orbit coupling.", "check_against_measurements": "This method failed its check against measurements: r²SCAN missed 14 segregation and partition energies at silicides and germanides by 0.46 eV (root mean square), against 0.28 eV for guessing zero, though nearly all of those rest on one study each and about half weren't at equilibrium. Its shifts at the lowest site missed 22 measured changes in the effective barrier, mostly at unknown densities of dopant, by 0.26 eV, against 0.29 eV for guessing no change, and had the right sign for only 11 of the 15 that were 0.1 eV or more. No measurement tested the segregation energy from the semiconductor's interior, which site is lowest, the barriers themselves, or any value in HSE06 or at the lower density.", "numerical_checks": "In 24 cases at contacts, r²SCAN single points in VASP came within 0.08 eV of our DFT code's for one segregation energy each and any shift, and a finer k-mesh moved those by up to 0.04 eV. A longer search found no lower site for that energy but for a form of Se in Si that only a dense sheet can take. A slab thinner by a fifth moved four dopants' energies at one contact by up to 0.07 eV from the semiconductor's interior and 0.13 eV from the metal's.", "limits": "This is one ordered interface at 0 K, with one dopant atom in each cell. It has no steps, dislocations, vacancies, clusters or second phases, which can dominate a real sample, and nothing tests whether so much of the dopant would dissolve.", "interface": "Calculated figures here are r²SCAN's, unless another method is named. Ti₅Si₃ (Mn₅Si₃ type, space group P6_3/mcm, with a = 7.45 and c = 5.11 Å before straining) is laid with its (0001) face on Si₀.₅Ge₀.₅(111), and its [−1 0 1 0] direction along the semiconductor's [1 1 −2]. The semiconductor has r²SCAN's own lattice, and the contact is strained to fit it, by +5.4% both along that direction and across it. That leaves it under a mean tension of 11.2 GPa, which a relaxed film lacks. That stress lowers a dopant's energy inside the contact by about 0.35 eV for each 5 Å³ that it adds, and does the opposite for one that shrinks the crystal. This orientation was picked because it fits a small cell, and needn't be the one in which a real film grows. The SiGe is an ordered stand-in for the random alloy, in which every atom has two Si and two Ge neighbours. The Si₀.₅Ge₀.₅ ends in a plane of 2 Ge and 1 Si (a whole one has 4). The next plane has 3 Ti and 3 Si, and the one over it 2 Ti and 1 Si. At the interface, 1 Si lies off the contact's own sites, and is counted with it. The bonds from the semiconductor to the contact, up to 1.2 times the sum of the covalent radii, are 7 Ge–Ti of 2.62 to 3.10 Å, 5 Si–Ti of 2.62 to 2.94 Å, 3 Ge–Si of 2.55 to 2.77 Å and 1 Si–Si of 2.38 Å. The slab has 30 Å of the semiconductor under 15 Å of the contact. The contact's far face is held on the strained crystal's sites, and is bare. The clean slab is calculated without spin, though r²SCAN would give the contact moments of up to 0.6 μB an atom. Hydrogen closes every bond of the semiconductor's far face. The learned potential PET-MAD searched over where each crystal ends and how the two lie, with single atoms of Ti and Si added or removed, and r²SCAN relaxed 9 of its lowest structures. The lowest that stayed abrupt was taken. Short anneals with that potential then found no lower arrangement of the same atoms. The search may have missed a lower structure, and kept only abrupt ones, so any mixing or further reaction of the two crystals is left out. The structure wasn't compared with a measured one.", "definitions": "The segregation energy is that of the cell with H on the lowest site found at the interface, less that with it on the lowest found in one side's interior, both as an interstitial. It is negative where the dopant prefers the interface, which reaches from about 2.7 Å under the boundary to 4.1 Å over it. The boundary is the height at which Si₀.₅Ge₀.₅, below, meets Ti₅Si₃. The energies in sites count from that lowest site at the interface. Every cell is neutral and has one dopant, so in an interior too the dopants form a sheet. Its carriers can pass to the other side, 1 to 2 nm away, so that reference isn't a bulk crystal's at a set Fermi level. The shift is the doped cell's barrier for electrons less the clean cell's, from the electrostatic potential at the deep atoms of each side, so that it includes any band bending in the first 1 to 2 nm. The barrier for holes changes by as much the other way. A barrier lies between the Fermi level and a band edge of bulk Si₀.₅Ge₀.₅, and is negative where the Fermi level is in that band. H was also tried in place of Ge, Si or Ti, with DFT only where the potential put that near the lowest. Sites that replace different atoms are compared at the chemical potentials that the crystals Si, Ge and Ti₅Si₃ set.", "warnings": ["In r²SCAN the fit leaves Ti₅Si₃ under a mean tension of 11.2 GPa, which can move a misfitting dopant's energy there by tenths of an eV from a relaxed film's."], "dopant_density_in_1e14_per_cm2": 1.88, "segregation_energy_eV": {"from the interior of Si₀.₅Ge₀.₅": {"r2SCAN": -1.54, "HSE06": -1.63}, "from the interior of Ti₅Si₃": {"r2SCAN": 0.69, "HSE06": 0.72}}, "electron_barrier_shift_eV": {"r2SCAN": -0.03, "HSE06": -0.06}, "lowest_site_at_the_interface": {"relaxed_in": "r2SCAN", "place": "the interface", "sort": "as an interstitial", "height_over_the_boundary_A": -1.2, "neighbours": "1 Si at 1.66 Å and 1 Ti at 1.88 Å"}, "partition_energy_eV": {"inside Ti₅Si₃ less inside Si₀.₅Ge₀.₅": {"r2SCAN": -2.23, "HSE06": -2.35}}, "barriers_eV": {"r2SCAN": {"clean": {"for electrons": 0.47, "for holes": 0.13}, "doped": {"for electrons": 0.44, "for holes": 0.16}}, "HSE06": {"clean": {"for electrons": 0.62, "for holes": 0.3}, "doped": {"for electrons": 0.56, "for holes": 0.36}}}, "at_a_lower_density_in_r2SCAN": {"dopant_density_in_1e14_per_cm2": 0.63, "segregation_energy_eV": {"from the interior of Si₀.₅Ge₀.₅": -1.55, "from the interior of Ti₅Si₃": 0.68}, "electron_barrier_shift_eV": 0.0, "neighbours_at_the_interface": "1 Si at 1.64 Å and 1 Ti at 1.87 Å"}, "sites": [{"relaxed_in": "r2SCAN", "place": "the interior of Si₀.₅Ge₀.₅", "sort": "as an interstitial", "height_over_the_boundary_A": -15.5, "neighbours": "2 Ge at 1.67 Å", "counts_as_the_interface": false, "energy_eV": {"r2SCAN": 1.54, "HSE06": 1.63}, "raises_the_upper_ends_levels_against_the_lowers_by_eV": {"r2SCAN": 0.44}}, {"relaxed_in": "r2SCAN", "place": "the interior of Si₀.₅Ge₀.₅", "sort": "as an interstitial", "height_over_the_boundary_A": -13.8, "neighbours": "2 Si at 1.61 Å", "counts_as_the_interface": false, "energy_eV": {"r2SCAN": 1.58}, "raises_the_upper_ends_levels_against_the_lowers_by_eV": {"r2SCAN": 0.53}}, {"relaxed_in": "r2SCAN", "place": "the interface", "sort": "as an interstitial", "height_over_the_boundary_A": -1.2, "neighbours": "1 Si at 1.66 Å and 1 Ti at 1.88 Å", "counts_as_the_interface": true, "energy_eV": {"r2SCAN": 0.0, "HSE06": 0.0}, "electron_barrier_shift_eV": {"r2SCAN": -0.03, "HSE06": -0.06}}, {"relaxed_in": "r2SCAN", "place": "the interface", "sort": "as an interstitial", "height_over_the_boundary_A": 4.6, "neighbours": "3 Ti at 1.85 to 1.89 Å", "counts_as_the_interface": true, "energy_eV": {"r2SCAN": 0.05}, "electron_barrier_shift_eV": {"r2SCAN": 0.0}}, {"relaxed_in": "r2SCAN", "place": "the interface", "sort": "as an interstitial", "height_over_the_boundary_A": 4.6, "neighbours": "3 Ti at 1.85 to 1.86 Å", "counts_as_the_interface": true, "energy_eV": {"r2SCAN": 0.03}, "electron_barrier_shift_eV": {"r2SCAN": 0.0}}, {"relaxed_in": "r2SCAN", "place": "the interface", "sort": "as an interstitial", "height_over_the_boundary_A": 4.7, "neighbours": "3 Ti at 1.86 to 1.88 Å", "counts_as_the_interface": true, "energy_eV": {"r2SCAN": 0.02, "HSE06": -0.05}, "electron_barrier_shift_eV": {"r2SCAN": 0.01, "HSE06": 0.0}}, {"relaxed_in": "r2SCAN", "place": "the interior of Ti₅Si₃", "sort": "as an interstitial", "height_over_the_boundary_A": 7.2, "neighbours": "6 Ti at 2.32 to 2.38 Å", "counts_as_the_interface": false, "energy_eV": {"r2SCAN": -0.67}}, {"relaxed_in": "r2SCAN", "place": "the interior of Ti₅Si₃", "sort": "as an interstitial", "height_over_the_boundary_A": 9.7, "neighbours": "6 Ti at 2.32 to 2.37 Å", "counts_as_the_interface": false, "energy_eV": {"r2SCAN": -0.69, "HSE06": -0.72}}], "change_in_an_electrons_potential_energy": {"about": "In r²SCAN, with the dopant on that lowest site: the median over the other atoms in slices of 4 Å, against the deep atoms of Si₀.₅Ge₀.₅.", "height_over_the_boundary_A": [-30, -27, -23, -18, -14, -11, -6, -2, 2, 6, 10, 14], "eV": [0.0, 0.0, 0.0, 0.0, 0.0, 0.0, -0.01, -0.03, 0.04, 0.03, 0.03, 0.04]}, "structures": {"about": "Cartesian positions in Å, both relaxed in r²SCAN. The doped one has the lowest site at the interface, and began from PET-MAD's relaxed structure. Atoms count from 1.", "cell": [[3.9236, 6.7959, 0.0], [-7.8472, 0.0, 0.0], [0.0, 0.0, 60.7639]], "boundary_z": 38.28, "held_atoms": [1, 2, 3, 4, 13, 14, 15, 16, 25, 26, 27, 28, 131, 132, 133, 134, 135, 136, 137, 138], "clean": ["Si -3.925 4.602 8.063", "Ge -1.963 3.435 8.769", "Ge -1.963 1.110 8.037", "Si -0.001 0.017 8.863", "Si 0.001 0.054 11.219", "Ge -1.961 5.701 11.991", "Ge -1.964 3.386 11.210", "Si -0.003 2.272 12.037", "Si 0.000 2.311 14.403", "Ge -5.886 1.172 15.193", "Ge -1.965 5.651 14.429", "Si -0.003 4.526 15.238", "Si -0.001 4.602 8.062", "Ge 1.960 3.435 8.769", "Ge -5.887 1.110 8.037", "Si -3.925 0.017 8.862", "Si -3.923 0.054 11.218", "Ge 1.962 5.701 11.991", "Ge -5.888 3.386 11.210", "Si -3.927 2.272 12.035", "Si -3.924 2.310 14.402", "Ge -1.963 1.172 15.194", "Ge 1.958 5.651 14.429", "Si -3.927 4.526 15.235", "H -3.925 4.667 6.569", "H -1.963 1.046 6.500", "H -0.001 4.667 6.569", "H -5.888 1.046 6.500", "Si -0.001 4.568 17.606", "Ge 1.962 3.433 18.399", "Ge -5.889 1.119 17.632", "Si -0.004 6.786 18.439", "Si -3.925 0.032 20.810", "Ge 1.962 5.694 21.603", "Ge -5.888 3.380 20.836", "Si -3.928 2.251 21.643", "Si -3.925 2.294 24.014", "Ge -1.960 1.160 24.802", "Ge 1.960 5.640 24.041", "Si -3.930 4.511 24.857", "Si -3.928 4.553 27.234", "Ge -1.956 3.418 28.010", "Ge -1.960 1.107 27.238", "Si -3.928 6.778 28.063", "Si 0.001 0.027 30.443", "Ge -1.943 5.681 31.192", "Ge -1.951 3.361 30.449", "Si -0.014 2.236 31.330", "Si -3.924 4.567 17.602", "Ge -1.964 3.433 18.399", "Ge -1.966 1.119 17.632", "Si -3.928 6.785 18.433", "Si -0.001 0.031 20.802", "Ge -1.966 5.693 21.603", "Ge -1.967 3.380 20.836", "Si -0.005 2.250 21.631", "Si -0.002 2.292 23.998", "Ge -5.892 1.159 24.799", "Ge -1.970 5.639 24.042", "Si -0.005 4.508 24.833", "Si -0.001 4.550 27.199", "Ge 1.948 3.412 28.014", "Ge -5.897 1.105 27.233", "Si -0.007 6.773 28.014", "Si -3.925 0.025 30.373", "Ge 1.943 5.676 31.170", "Ge -5.909 3.349 30.455", "Si -3.924 2.236 31.218", "Si -0.021 2.264 33.738", "Ge -5.853 1.143 34.424", "Ge -1.909 5.637 33.627", "Si 0.007 4.500 34.562", "Si 0.105 4.795 36.967", "Ge -5.733 3.351 37.549", "Ge -5.653 0.936 36.883", "Si -3.915 2.264 33.576", "Ge -2.017 1.100 34.472", "Ge 1.905 5.627 33.595", "Si -3.932 4.529 34.270", "Si -3.913 4.677 36.593", "Ge -1.986 3.378 37.223", "Ge -2.347 0.851 36.961", "Si -0.076 0.141 37.522", "Ti -5.255 2.636 40.262", "Ti -1.227 0.363 40.229", "Ti -0.185 6.680 38.833", "Ti -3.491 4.781 39.179", "Ti -2.377 6.594 41.858", "Ti -2.340 3.151 41.785", "Ti 0.672 4.854 41.817", "Si -6.628 0.625 39.458", "Si -2.849 2.185 39.390", "Si 1.766 4.957 39.509", "Si 0.238 2.172 41.691", "Si -3.673 0.791 41.615", "Si -4.486 4.864 41.666", "Ti -1.328 0.348 42.931", "Ti -5.258 2.598 42.937", "Ti -0.344 3.162 44.219", "Ti -0.332 6.615 44.209", "Ti -3.324 4.878 44.217", "Si -6.806 0.755 44.251", "Si -2.872 2.215 44.225", "Si 1.743 4.875 44.243", "Si -1.313 4.951 40.336", "Ti -0.216 3.097 39.137", "Ti -5.260 2.613 45.488", "Ti -1.337 0.346 45.482", "Ti -2.333 6.601 46.741", "Ti -2.334 3.150 46.738", "Ti 0.657 4.875 46.744", "Si 0.196 2.221 46.737", "Si -3.729 0.731 46.738", "Si -4.404 4.877 46.739", "Ti -1.334 0.346 47.997", "Ti -5.255 2.608 50.495", "Ti -5.261 2.609 47.998", "Ti -1.335 0.343 50.497", "Ti -0.341 3.158 49.259", "Ti -0.341 6.595 49.258", "Ti -3.322 4.875 49.257", "Ti -2.324 6.590 51.761", "Ti -2.325 3.153 51.758", "Ti 0.651 4.871 51.759", "Si -6.793 0.735 49.250", "Si -2.866 2.221 49.243", "Si 1.731 4.875 49.248", "Si 0.204 2.212 51.788", "Si -3.722 0.736 51.789", "Si -4.403 4.874 51.788", "Ti -1.332 0.343 53.008", "Ti -5.255 2.608 53.008", "Ti -0.336 3.149 54.264", "Ti -0.336 6.598 54.264", "Ti -3.323 4.874 54.264", "Si -6.786 0.730 54.264", "Si -2.863 2.222 54.264", "Si 1.730 4.874 54.264"], "doped": ["Si -3.925 4.602 7.966", "Ge -1.963 3.435 8.672", "Ge -1.963 1.110 7.941", "Si -0.001 0.017 8.766", "Si 0.003 0.049 11.123", "Ge -1.959 5.695 11.897", "Ge -1.962 3.380 11.114", "Si -0.001 2.266 11.942", "Si 0.004 2.300 14.310", "Ge -5.882 1.161 15.101", "Ge -1.961 5.641 14.336", "Si 0.001 4.515 15.146", "Si -0.001 4.602 7.965", "Ge 1.960 3.435 8.672", "Ge -5.887 1.110 7.941", "Si -3.925 0.017 8.765", "Si -3.921 0.049 11.122", "Ge 1.964 5.695 11.897", "Ge -5.886 3.380 11.114", "Si -3.924 2.266 11.941", "Si -3.920 2.300 14.308", "Ge -1.959 1.161 15.101", "Ge 1.962 5.641 14.336", "Si -3.923 4.515 15.143", "H -3.925 4.667 6.472", "H -1.963 1.046 6.403", "H -0.001 4.667 6.472", "H -5.888 1.046 6.403", "Si 0.005 4.552 17.515", "Ge 1.967 3.417 18.310", "Ge -5.883 1.103 17.541", "Si 0.001 6.770 18.348", "Si -3.918 0.011 20.720", "Ge 1.969 5.673 21.515", "Ge -5.881 3.359 20.749", "Si -3.920 2.229 21.555", "Si -3.916 2.267 23.928", "Ge -1.951 1.132 24.721", "Ge 1.969 5.614 23.954", "Si -3.920 4.484 24.768", "Si -3.916 4.521 27.145", "Ge -1.945 3.387 27.926", "Ge -1.950 1.074 27.159", "Si -3.915 6.743 27.981", "Si 0.015 -0.014 30.362", "Ge -1.931 5.639 31.124", "Ge -1.939 3.325 30.365", "Si 0.002 2.198 31.231", "Si -3.919 4.552 17.512", "Ge -1.958 3.417 18.309", "Ge -1.961 1.103 17.541", "Si -3.922 6.769 18.344", "Si 0.006 0.010 20.714", "Ge -1.958 5.672 21.515", "Ge -1.960 3.359 20.747", "Si 0.002 2.228 21.546", "Si 0.007 2.266 23.915", "Ge -5.882 1.132 24.716", "Ge -1.960 5.613 23.954", "Si 0.004 4.483 24.749", "Si 0.009 4.521 27.117", "Ge 1.962 3.382 27.927", "Ge -5.885 1.073 27.152", "Si 0.004 6.741 27.941", "Si -3.914 -0.011 30.304", "Ge 1.956 5.638 31.097", "Ge -5.893 3.317 30.367", "Si -3.912 2.205 31.142", "Si 0.001 2.211 33.630", "Ge -5.835 1.097 34.336", "Ge -1.900 5.584 33.566", "Si 0.030 4.437 34.466", "Si 0.099 4.569 36.886", "Ge -5.669 3.318 37.613", "Ge -5.730 0.991 36.796", "Si -3.896 2.227 33.503", "Ge -1.993 1.068 34.389", "Ge 1.925 5.591 33.524", "Si -3.925 4.487 34.230", "Si -3.916 4.681 36.557", "Ge -2.036 3.324 37.224", "Ge -2.328 0.858 36.864", "Si -0.091 0.145 37.513", "Ti -5.273 2.648 40.251", "Ti -1.227 0.371 40.240", "Ti -0.207 6.665 38.708", "Ti -3.518 4.765 39.151", "Ti -2.378 6.599 41.857", "Ti -2.342 3.159 41.748", "Ti 0.649 4.869 41.820", "Si -6.616 0.607 39.450", "Si -2.876 2.147 39.394", "Si 1.719 4.990 39.512", "Si 0.232 2.178 41.692", "Si -3.677 0.819 41.652", "Si -4.496 4.869 41.653", "Ti -1.327 0.347 42.928", "Ti -5.270 2.615 42.931", "Ti -0.350 3.173 44.212", "Ti -0.340 6.623 44.213", "Ti -3.326 4.885 44.207", "Si -6.808 0.765 44.251", "Si -2.879 2.221 44.201", "Si 1.739 4.885 44.240", "Si -1.323 4.979 40.286", "Ti -0.235 3.086 39.146", "Ti -5.260 2.622 45.485", "Ti -1.341 0.356 45.476", "Ti -2.335 6.609 46.738", "Ti -2.338 3.157 46.730", "Ti 0.654 4.883 46.741", "Si 0.192 2.230 46.730", "Si -3.731 0.738 46.739", "Si -4.404 4.885 46.734", "Ti -1.334 0.353 47.993", "Ti -5.255 2.613 50.492", "Ti -5.264 2.617 47.995", "Ti -1.336 0.346 50.495", "Ti -0.342 3.162 49.256", "Ti -0.342 6.602 49.257", "Ti -3.324 4.879 49.254", "Ti -2.325 6.594 51.760", "Ti -2.326 3.155 51.756", "Ti 0.651 4.873 51.758", "Si -6.795 0.740 49.248", "Si -2.866 2.226 49.238", "Si 1.730 4.881 49.245", "Si 0.203 2.214 51.786", "Si -3.722 0.738 51.788", "Si -4.403 4.876 51.787", "Ti -1.332 0.343 53.008", "Ti -5.255 2.608 53.008", "Ti -0.336 3.149 54.264", "Ti -0.336 6.598 54.264", "Ti -3.323 4.874 54.264", "Si -6.786 0.730 54.264", "Si -2.863 2.222 54.264", "Si 1.730 4.874 54.264", "H -0.732 5.995 37.031"]}, "notes_on_the_results": {"warnings": ["In r²SCAN H lies lower inside Ti₅Si₃ than on any site that was found at the interface."]}, "run_times": ["r²SCAN relaxation in our DFT code, 31 runs (138 to 139 atoms): 244 to 904 s each on 16 vCPUs (AMD EPYC).", "search of the dopant's sites with the learned potential PET-MAD (138 atoms): 463 s on 16 vCPUs (Intel Xeon).", "r²SCAN single point in our DFT code, 24 runs (2 to 139 atoms): 5 to 604 s each on 16 vCPUs (AMD EPYC).", "run in our DFT code that needed a larger machine, 2 runs (139 atoms): 1,072 to 1,124 s each on 16 vCPUs (AMD EPYC).", "r²SCAN relaxation in our DFT code, 4 runs (139 to 415 atoms): 614 to 1,257 s each on 32 vCPUs (AMD EPYC).", "HSE06 single point in our DFT code, 5 runs (138 to 139 atoms): 444 to 673 s each on 60 vCPUs (AMD EPYC, Intel Xeon).", "HSE06 single point in our DFT code, 5 runs (138 to 139 atoms): 329 to 355 s each on 32 vCPUs (AMD EPYC).", "run in our DFT code that needed a larger machine, 2 runs (415 atoms): 1,212 to 1,629 s each on 32 vCPUs (AMD EPYC).", "r²SCAN relaxation in our DFT code, 2 runs (415 atoms): 940 to 1,176 s each on 60 vCPUs (Intel Xeon).", "r²SCAN single point in our DFT code, 4 runs (414 to 415 atoms): 436 to 491 s each on 60 vCPUs (Intel Xeon).", "r²SCAN band edges of a bulk crystal in our DFT code, 2 runs (4 atoms): 8 to 9 s each on 16 vCPUs (AMD EPYC).", "HSE06 band edges of a bulk crystal in our DFT code (4 atoms): 20 s on 16 vCPUs (AMD EPYC)."]}